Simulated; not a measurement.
{"formula": "Cu2Au3Al", "space_group": "Cmmm", "property": "electric field gradients and quadrupole couplings", "method": {"name": "r²SCAN", "program": "dft", "known_error": "These runs use's own PAW data, which differ from the ground state's."}, "notes": ["The gradients are for atoms at rest. Vzz is the tensor's principal value of largest size. A coupling is the size of eQVzz/h, for the isotope's tabulated quadrupole moment Q (Stone, IAEA, INDC(NDS)-0833, 2021). A site's number counts its element's sites in the structure's order.", "Spin–orbit coupling is left out, which can move the gradients at and beside Au. In our tests it moved some heavy elements' by next to nothing, and Bi's in Bi₂Se₃ by over half."], "caution": "Some of these results are doubtful; see the notes after them.", "values": {"sites": {"Cu1": {"Vzz_1e21_V_per_m2": -0.73, "asymmetry": 0.82, "isotope": "63Cu", "quadrupole_coupling_size_MHz": 3.86, "highest_NQR_line_MHz": 2.14}, "Cu2": {"Vzz_1e21_V_per_m2": -1.17, "asymmetry": 0.03, "isotope": "63Cu", "quadrupole_coupling_size_MHz": 6.24, "highest_NQR_line_MHz": 3.12}, "Cu3": {"Vzz_1e21_V_per_m2": 0.98, "asymmetry": 0.56, "isotope": "63Cu", "quadrupole_coupling_size_MHz": 5.23, "highest_NQR_line_MHz": 2.75}, "Au1": {"Vzz_1e21_V_per_m2": 3.69, "asymmetry": 0.21, "Vzz_axis": "along b", "isotope": "197Au", "quadrupole_coupling_size_MHz": 48.9, "highest_NQR_line_MHz": 24.6}, "Au2": {"Vzz_1e21_V_per_m2": -3.73, "asymmetry": 0.25, "Vzz_axis": "towards a neighbouring Cu", "isotope": "197Au", "quadrupole_coupling_size_MHz": 49.3, "highest_NQR_line_MHz": 24.9}, "Al": {"Vzz_1e21_V_per_m2": -0.19, "asymmetry": 0.74, "isotope": "27Al", "quadrupole_coupling_size_MHz": 0.678, "highest_NQR_line_MHz": 0.187}}}, "structure": {"cell": {"a": 4.402, "b": 13.225, "c": 6.149}, "sites": [["Cu", "2a", 0, 0, 0], ["Cu", "2d", 0, 0, 0.5], ["Cu", "4i", 0, 0.3337, 0], ["Au", "4l", 0, 0.5, 0.2465], ["Au", "8n", 0, 0.1684, 0.2518], ["Al", "4j", 0, 0.3388, 0.5]], "relaxed_in": "r²SCAN", "starting_structure": "a calculated one from the Alexandria database"}, "ground_state": {"method": "r²SCAN", "program": "dft", "energy_above_hull_meV_per_atom": 6, "magnetic_order": "none"}, "notes_on_the_results": {"notes": ["At Au1, a coarser mesh of k-points changes the gradient by 16%.", "At Au2, a coarser mesh of k-points changes the gradient by 7%.", "By Löwdin's projections in the DFT code, Au1's d orbitals hold 9.71 electrons, and dxy + dx²−y² − (dxz + dyz)/2 − dz² is +0.04, with z along the axis of Vzz; Au2's d orbitals hold 9.69 electrons, and dxy + dx²−y² − (dxz + dyz)/2 − dz² is −0.03, with z along the axis of Vzz. These counts move charge from anions to cations, so they compare only between sites with like neighbours, and to about 0.03 electron. A positive imbalance makes Vzz more positive, but uneven p orbitals, which aren't counted, often outweigh it.", "The gradient at Au1 and Au2 is less sure than the known error says. Those of linear gold(I) were 11 to 38% too small, and those of square-planar gold(III) up to 1.9 mm/s off, most of all where the measured one is near zero.", "At Cu1, Cu2, Cu3 and Al, a coarser mesh of k-points may change the gradient by up to a quarter, or by 0.04 × 10²¹ V/m² where it is small.", "Where the asymmetry is near 1, Vzz's sign and axis say little."]}, "run_times": {"this_property": ["r²SCAN single point with electric field gradients (12 atoms, 1,050 k-points): 1.9 min on 4 vCPUs (Intel Xeon).", "r²SCAN single point with electric field gradients on a coarser k-mesh as a check (12 atoms, 480 k-points): 25 s on 4 vCPUs (Intel Xeon).", "r²SCAN single point (12 atoms, 480 k-points): 65 s on 4 vCPUs (AMD EPYC).", "Together these used 13 vCPU-minutes."]}}